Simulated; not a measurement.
{"formula": "Sr2Pt4CuGe3", "space_group": "P-4m2", "property": "optical response and colour of a metal", "method": {"name": "r²SCAN", "program": "dft", "known_error": "In our tests on 21 metals, its reflectance near 633 nm missed the measured one by 4 percentage points in the median, but by 19 to 28 in copper, TiN and AuAl₂, and in an earlier test by 38 in VN."}, "notes": ["The spectrum is that of independent particles, without local fields or spin–orbit coupling. The free electrons' damping isn't calculated, but taken as 0.1 eV. The transitions between bands are smeared by 0.1 eV, and their lifetimes, which would smooth peaks and dips, are left out.", "A reflectance is a flat surface's at normal incidence, and the colour is that of its mirror reflection in daylight. They and ε are means over polarisations. The film is free-standing and has that mean ε, and the sunlight is AM1.5G. The sphere is far smaller than the wavelength, and a value for a range is a mean over photon energy.", "The lowest plasmon is taken as the first energy at which ε₁ rises through zero with an ε₂ under 2, or under 5 if that zero is sharp. The strongest peak of energy loss can lie far higher. Over 8 eV ε₁ often grazes zero, so the plasmon can be many eV wide, and another zero could have counted. Its energy hasn't been tested against measurement."], "structure": {"cell": {"a": 4.375, "c": 10.112}, "sites": [["Sr", "2g", 0, 0.5, 0.2568], ["Pt", "1a", 0, 0, 0], ["Pt", "1b", 0.5, 0.5, 0], ["Pt", "2g", 0, 0.5, 0.6275], ["Cu", "1c", 0.5, 0.5, 0.5], ["Ge", "1d", 0, 0, 0.5], ["Ge", "2g", 0, 0.5, 0.8731]], "relaxed_in": "r²SCAN", "starting_structure": "a calculated one from the Alexandria database"}, "values": {"unscreened_plasma_energy_of_free_electrons_eV": 4.53, "least_unscreened_plasma_energy_over_polarisations_eV": 3.42, "polarisation_of_plasmon_and_onset": "across c", "lowest_plasmon_eV": 13.94, "interband_onset_eV": null, "reflectance_percent": {"450 nm": 45, "550 nm": 48, "633 nm": 58, "650 nm": 59}, "permittivity_at_633_nm": {"ε1": -6.4, "ε2": 11}, "interband_ε2": {"0.5 eV": 74, "0.75 eV": 38, "1 eV": 23, "1.25 eV": 19, "1.5 eV": 18, "2 eV": 11, "3 eV": 9.2, "5 eV": 5.5}, "plasmonic_quality_−ε1/ε2_at_633_nm": 0.56, "colour_CIELAB": {"L*": 76, "a*": 4, "b*": 5, "C*": 6}, "sunlight_absorbed_by_an_opaque_piece_percent": 39, "daylight_through_a_10_nm_film_percent": 38, "width_of_hyperbolic_range_eV": 0.0, "absorption_of_a_small_sphere_in_water_um2_per_um3": {"400 to 700 nm": 25, "700 to 1350 nm": 6.7}, "mean_interband_ε2_from_800_to_2500_nm": 30}, "ground_state": {"method": "r²SCAN", "program": "dft", "energy_above_hull_meV_per_atom": 9, "magnetic_order": "none"}, "notes_on_the_results": {"notes": ["The free electrons' plasma energy is 4.53 eV (5.0 across c and 3.4 along c). The plasmon is given for light polarised across c, where the crystal conducts best. That polarisation's ε₁ first rises through zero at 2.23 eV, but with an ε₂ of 9.8 that is too damped to count as a plasmon. The lowest zero that is sharp, or has little loss, is the plasmon at 13.94 eV.", "For light polarised across c, the ε₂ of the transitions between bands is already over 1 at 0.3 eV, the lowest energy that is looked at, so no onset is given. A clear window, in which it stays under 1 just above the plasmon, is looked for only where the plasmon lies under 5 eV.", "At 633 nm, by axis, ε is −4.2 + 10i across c and −11 + 14i along c. Depending on the polarisation, it reflects 53% across c and 67% along c, a contrast of 14 points.", "The absorption of a small sphere of it in water has no strong, clear peak between 0.5 and 5 eV, but rises to 57 μm² per μm³ by 5 eV. The sphere's plasmon needs ε₁ near −3.5 and a small ε₂.", "From 6.48 eV to 7.47 eV, ε₁ is negative for one polarisation and positive for another, and that is the widest of several such stretches. But to count as hyperbolic it has to be larger in size than ε₂ in both, and no such range is 0.05 eV wide. Within that stretch it comes nearest at 7.12 eV, where ε is 0.46 + 4.5i across c and −0.47 + 4.3i along c."]}, "run_times": {"this_property": ["r²SCAN single point with independent-particle optics (10 atoms, 294 k-points, 147-point k-mesh for the optics, 168 bands, k·p interpolation between the k-points): 2.1 min on 4 vCPUs (AMD EPYC)."]}}